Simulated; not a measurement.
{"formula": "Li4Be3(PO4)3Cl", "space_group": "P-43n", "property": "spin–orbit splittings at the band edges", "method": {"name": "r²SCAN with spin–orbit coupling", "program": "dft", "known_error": "In our tests on 11 semiconductors with no atom heavier than tellurium, r²SCAN's split-off energies were typically 5% under the measured ones (in Carrier and Wei, arXiv:cond-mat/0403409), while its gaps are usually too narrow, and its spin splittings have had only one test against measurement (Sakano et al., arXiv:1205.3005)."}, "notes": ["The bands, and so the gap, were made self-consistent with spin–orbit coupling, with no atom moved.", "The remaining notes are on the crystal's structure and ground state.", "The gap in r²SCAN is typically 20 to 30% too narrow, by our tests."], "structure": {"cell": {"a": 8.013}, "sites": [["Li", "8e", 0.1745, 0.1745, 0.1745], ["Be", "6c", 0.25, 0.5, 0], ["P", "6d", 0.25, 0, 0.5], ["O", "24i", 0.085, 0.3649, 0.6434], ["Cl", "2a", 0, 0, 0]], "relaxed_in": "r²SCAN", "starting_structure": "a measured one from the Crystallography Open Database"}, "values": {"r²SCAN_gap_without_the_coupling_eV": 7.08, "r²SCAN_gap_with_the_coupling_eV": 7.07, "valence_top_at": "Γ", "conduction_bottom_at": "Γ", "valence_spin_splitting_meV": 0, "conduction_spin_splitting_meV": 0, "conduction_spin_splitting_coefficient_α_eV_Å": "under 0.05"}, "ground_state": {"method": "r²SCAN", "program": "dft", "energy_above_hull_meV_per_atom": 0, "magnetic_order": "none"}, "notes_on_the_results": {"notes": ["Without the coupling, the valence edge at Γ is a threefold level. With it, the second pair of levels there lies under 1 meV lower than the first, and the third 8.8 meV lower. The closest fit to one threefold level has a split-off energy of 8.8 meV. That doesn't count as a value, since without the coupling another level lies only 57 meV beyond it, and may be among those pairs.", "Without the coupling, the conduction edge isn't a threefold level that lies clear of the other bands, so it gets no split-off energy.", "Spins at the valence edge: the band's two branches lie within 1 meV of each other. At Γ the level is fourfold, or nearly, so no one linear coefficient describes it.", "Spins at the conduction edge: the band's two branches lie within 1 meV of each other. Near Γ they have no splitting that is linear in k, or one with a coefficient under 0.05 eV Å."]}, "run_times": {"this_property": ["r²SCAN+SOC single point with band energies (46 atoms, 3×3×3 k-mesh, with a search for the band edges over many further k-points): 92 s on 16 vCPUs (AMD EPYC)."]}}